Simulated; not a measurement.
{"formula": "ScTaMn4", "space_group": "R3m", "property": "magnetic ground state among collinear orders", "method": {"name": "r²SCAN", "program": "dft", "known_error": "On metals of V to Ni other than oxides and halides in our tests, it told rightly whether a magnet has a net moment or is an antiferromagnet in 82 of 96, made strong magnets' net moments 14% too large on average, and gave moments to 13 of 22 that have no magnetic order. Its competing phases and elements may have used any of our builds. Put on one zero, their energies agreed within 0.13 meV per atom in nine of ten, but about one magnetic run in fifty ended in another state."}, "notes": ["The moments are spins alone, and a site's is that within a sphere whose radius is about 0.4 of its atom's shortest bond.", "A label such as Mn2 counts that element's sites, in the structure's order.", "The values with spin–orbit coupling rest on a further run, with no atom moved and the spins started along c. All the others leave it out.", "The polarisation is averaged over about 0.1 eV.", "Moments that are too large can reverse the polarisation's sign, as they do in iron.", "In our tests r²SCAN made most magnetic metals' net moments too large, a few by over half. A weak moment can be several times too large, and even a large one may not be real.", "The magnetic orders were compared without spin–orbit coupling, which is strong on Ta, and can change which is lowest."], "caution": "Some of these results are doubtful; see the notes after them.", "structure": {"cell": {"a": 5.105, "c": 11.855}, "sites": [["Sc", "3a", 0, 0, 0], ["Ta", "3a", 0, 0, 0.2503], ["Mn", "3a", 0, 0, 0.6268], ["Mn", "9b", 0.1664, 0.8336, 0.4607]], "relaxed_in": "r²SCAN", "starting_structure": "a calculated one from the Alexandria database"}, "values": {"magnetic_order": "ferrimagnetic", "kind_of_order_is_decided_in_this_method": true, "net_moment_μB_per_formula_unit": 4.15, "magnetisation_T": 0.54, "site_moments_μB": {"Sc": -0.27, "Ta": -0.71, "Mn2": 2.75, "Mn1": -2.67}, "spin_polarisation_at_fermi_level_percent": 56, "with_spin_orbit": {"sizes_of_spin_moments_μB": {"Sc": 0.27, "Ta": 0.7, "Mn": 2.73}, "net_spin_moment_μB_per_formula_unit": 4.19}, "without_it_on_the_same_k_points": {"sizes_of_spin_moments_μB": {"Sc": 0.28, "Ta": 0.71, "Mn": 2.73}, "net_spin_moment_μB_per_formula_unit": 4.18}, "list_of_orders": [{"order": "spins opposed in 2/3 of the Mn–Mn pairs at 2.51 Å and 2/3 at 4.35 Å (no moment on Ta)", "energy_meV_per_magnetic_atom": -153}, {"order": "the ground state's order (spins opposed in half of the Mn–Mn pairs at 2.51 Å, 3/4 of the Mn–Ta pairs at 2.94 Å and half of the Mn–Mn pairs at 4.35 Å)", "energy_meV_per_magnetic_atom": -142}, {"order": "spins opposed in 1/3 of the Mn–Mn pairs at 2.51 Å and 2/3 at 4.35 Å (no moment on Ta)", "energy_meV_per_magnetic_atom": -141}, {"order": "Mn opposed to Ta (spins opposed in none of the Mn–Mn pairs at 2.51 Å, all of the Mn–Ta pairs at 2.94 Å and none of the Mn–Mn pairs at 4.35 Å) (1.3 μB on Ta)", "energy_meV_per_magnetic_atom": 0}]}, "ground_state": {"method": "r²SCAN", "program": "dft", "energy_above_hull_meV_per_atom": 83}, "notes_on_the_results": {"notes": ["By their coarse meshes of k-points, the list's energies can be several meV off.", "The crystal's relaxation began in space group F-43m with 6 atoms in the primitive cell, and didn't keep that symmetry.", "Spins are opposed in all of the Mn1–Mn2 pairs at 2.46 Å and in none of the Mn2–Mn2 pairs at 2.55 Å.", "This is the lowest state found from 23 collinear starts. The list's distances and energies, per Mn, are from rougher runs with fewer k-points, on one structure from earlier in the search, far from the final one. With the two compared states relaxed and with the full k-points, this state lies 140 meV per Mn below the state that parallel spins led to. The order that is lowest in the list ends 8.3 meV per Mn above this one. Some spins of a parallel start turned over by themselves, so there is no relaxed parallel state to compare with. The list leaves out further states, from −129 up."]}}